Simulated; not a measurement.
{"material": "amorphous SiO₂/largely crystalline HfO₂ with an oxide layer of 75% Zr and 25% Ta", "family": "dipole layers between amorphous silica and largely crystalline hafnia", "design": {"dopant": "Zr", "codopant": "Ta", "share": 25}, "added_cations_1e14_per_cm2": {"Ta": 1.81, "Zr": 5.44}, "method": "Learned potentials made this structure. NEP89 quenched the two films, and PET-MAD relaxed them, and then, with every mass set to 25 u, melted the middle of the stack at 5000 K, held it at 3200 K for 4.5 ps, cooled it to 1400 K in 9 ps and then to 100 K, and relaxed it. r²SCAN at 500 eV (PAW, Γ point, dipole correction) then relaxed it for up to 12 steps, towards 0.12 eV/Å. Atoms tagged 0 stayed where the potentials put them, and those tagged 2 moved as one body. The undoped stacks' and crystalline oxides' values were calculated beforehand in the DFT code, with the same PAW files. A threshold shift is the vacuum step of a blank, which is the same stack with a layer of HfO₂, less this stack's.", "check_against_measurements": "This method missed its check: for six elements, differences between mean shifts were 0.32 V off, where 0.25 was allowed and predicting no change gives 0.44. That supports a large change's direction, and not its size. The other quantities are unchecked. No measured shift was compared for Zr.", "limits": "There is no silicon channel, gate metal or fixed charge, and the layer was put at the interface by hand. The potentials have no explicit long-range electrostatics. PET-MAD's energies favour large dipoles more than r²SCAN's do, so it probably exaggerates differences between layers. The slab's free faces can set its gap. The melt's height is fixed by an assumed volume for each oxide, which the added thickness mostly repeats.", "note": "This is one small glass. Its step scatters from glass to glass by 0.6 to 1.2 V, depending on the layer, so only the mean of many is a prediction. A state's shares are as the DFT code divides it among the atoms, and another division would give other shares.", "zero_of_the_shifts": "The blank only adds HfO₂ to HfO₂, which should shift nothing, yet its vacuum step lies 0.26 ± 0.05 V from that of the stack with no layer, for an unknown cause. So the zero of these shifts is unsure by about that much, and those from the blank were mostly more negative than the measured ones. This layer's mean shift is negative from the blank and positive from the stack with no layer, so the calculation doesn't show which way it moves a threshold.", "threshold_shift_of_all_cells_V": {"mean": -0.126, "standard_error": 0.059, "cells": 127, "mean_from_the_stack_with_no_layer": 0.139}, "r2SCAN": {"vacuum_step_hafnia_less_silica_eV": -1.065, "slab_gap_eV": 3.882, "highest_filled_state_shares": {"O": 0.95, "Si": 0.0, "Hf": 0.04, "Zr": 0.01, "Ta": 0.0}, "lowest_empty_state_shares": {"O": 0.37, "Si": 0.01, "Hf": 0.09, "Zr": 0.12, "Ta": 0.41}, "threshold_shift_V": -0.831, "largest_force_left_eV_per_angstrom": 0.068, "dopants": {"Ta": {"effective_coordination_number": 4.72, "oxygen_bond_angstrom": 1.922, "share_of_its_oxygens_on_Si": 0.3, "share_of_its_oxygens_on_Hf": 0.6}, "Zr": {"effective_coordination_number": 5.08, "oxygen_bond_angstrom": 2.065, "share_of_its_oxygens_on_Si": 0.33, "share_of_its_oxygens_on_Hf": 0.48}}, "Si_O_Si_bridges": 42, "oxygens_on_one_Si": 12, "O_O_bonds": 0}, "structure_from_the_learned_potentials": {"cell_angstrom": [10.5, 10.5, 29.0], "elements": "O O O O Si Si O Si Si Si Si O O Si O O O O Si O O O Si O O O Si Si O Si Si Si Si O O O O Si O O O Si O Si O O O O Si O O O O O O Si Si O Si O O O O O Si O O O O Si O O Hf O O O O O O O O O O O O O O Hf O Hf O Hf O O Hf O O O O O Hf Hf O Hf O O O O O Hf O Hf Hf Hf O Hf O Hf O Hf O O O O O O Hf Hf Hf O Hf O O O Hf Hf Hf O O O O Hf Hf O O Zr Zr O Zr O O Ta O O O O Zr Zr O O O O O Ta O O Zr O O", "tags": "1110011010111111010010010010010001010111011110111000001101001110101001011121111211222112221122121211212122222221122212121212111222121121211211121111111111111111111111111", "positions_angstrom": [[2.263, 3.411, 10.644], [8.962, 6.438, 11.847], [3.888, 7.245, 14.188], [1.158, 9.436, 7.137], [10.282, 9.322, 7.943], [7.368, 6.839, 11.832], [1.744, 0.54, 12.84], [3.871, 9.848, 6.451], [3.25, 3.452, 11.998], [7.702, 5.45, 6.402], [4.096, 0.08, 9.312], [10.456, 5.828, 16.222], [0.953, 5.616, 11.114], [6.635, 9.723, 10.756], [4.2, 9.925, 12.902], [9.637, 3.819, 11.99], [6.388, 6.367, 6.203], [3.691, 4.978, 12.216], [8.786, 3.986, 8.795], [4.925, 8.612, 6.281], [10.351, 4.246, 9.244], [4.45, 1.598, 8.772], [5.206, 7.167, 6.964], [9.314, 1.465, 10.894], [5.641, 7.363, 8.529], [8.546, 9.056, 5.363], [10.108, 4.697, 15.062], [4.771, 2.083, 7.259], [7.656, 3.997, 5.668], [1.351, 4.534, 9.856], [1.164, 9.407, 5.525], [3.706, 4.853, 7.859], [9.131, 0.048, 5.766], [4.753, 5.0, 9.118], [3.899, 6.18, 6.924], [7.924, 3.532, 10.063], [9.299, 10.493, 7.396], [8.528, 2.813, 11.38], [6.433, 0.541, 11.631], [8.467, 4.591, 14.81], [9.624, 7.906, 7.482], [9.379, 10.366, 10.547], [4.287, 7.183, 10.791], [5.966, 1.786, 12.538], [1.985, 8.642, 12.284], [0.422, 7.996, 5.117], [3.056, 0.059, 10.559], [6.643, 6.032, 10.642], [5.301, 6.392, 9.792], [3.931, 3.467, 7.027], [6.352, 2.299, 7.127], [4.395, 0.877, 6.216], [0.125, 0.099, 5.059], [2.744, 9.601, 5.266], [5.481, 4.12, 14.848], [2.819, 10.09, 12.084], [9.46, 7.758, 5.847], [5.79, 1.175, 14.025], [7.792, 2.586, 6.473], [8.871, 6.288, 5.626], [5.178, 9.372, 15.362], [6.754, 6.375, 13.285], [6.937, 8.394, 11.657], [8.246, 1.367, 5.484], [4.662, 0.042, 14.4], [8.867, 2.793, 7.684], [2.354, 3.12, 13.296], [2.251, 5.004, 8.558], [7.91, 5.144, 8.008], [10.155, 5.343, 12.143], [3.472, 9.816, 8.039], [10.482, 9.722, 9.517], [1.883, 2.589, 18.498], [3.338, 6.031, 20.4], [1.498, 9.536, 23.938], [0.354, 7.884, 17.708], [0.467, 6.132, 19.639], [0.193, 5.419, 13.672], [2.976, 7.603, 18.344], [6.74, 6.038, 23.941], [3.159, 9.459, 20.168], [2.649, 2.909, 16.394], [1.812, 7.786, 22.121], [9.555, 9.541, 23.888], [9.552, 6.045, 23.895], [5.67, 2.562, 20.05], [0.488, 4.118, 18.131], [5.593, 0.788, 23.509], [4.342, 4.295, 21.928], [8.184, 6.041, 22.419], [5.682, 9.525, 20.152], [4.415, 7.722, 19.812], [4.342, 0.788, 21.923], [7.068, 4.29, 22.125], [6.969, 6.196, 18.095], [7.067, 0.789, 22.125], [3.012, 4.444, 18.375], [4.298, 6.048, 23.886], [8.516, 6.09, 20.324], [5.639, 6.034, 16.432], [5.596, 4.29, 23.512], [4.533, 0.814, 19.801], [7.066, 7.79, 22.127], [4.472, 4.304, 19.827], [1.815, 0.788, 22.121], [9.594, 0.79, 21.935], [9.554, 2.539, 23.89], [6.741, 9.54, 23.941], [1.813, 4.292, 22.115], [2.93, 9.537, 22.405], [4.299, 9.541, 23.878], [9.864, 0.814, 19.839], [2.007, 9.488, 18.332], [0.35, 0.788, 23.516], [9.594, 4.292, 21.936], [5.592, 7.789, 23.513], [0.474, 1.054, 17.806], [0.35, 4.288, 23.516], [8.31, 7.774, 18.326], [0.348, 7.787, 23.519], [0.434, 9.551, 19.71], [1.496, 6.034, 23.939], [8.41, 9.499, 20.294], [1.497, 2.542, 23.932], [5.478, 3.86, 17.885], [3.153, 2.582, 20.206], [4.112, 4.31, 16.439], [2.933, 6.039, 22.408], [8.182, 9.54, 22.417], [4.3, 2.54, 23.877], [9.677, 4.355, 19.744], [6.741, 2.539, 23.936], [3.391, 0.821, 14.971], [3.014, 0.777, 18.397], [8.184, 2.539, 22.415], [9.75, 7.754, 19.832], [2.932, 2.541, 22.403], [8.437, 2.593, 20.165], [8.104, 4.508, 18.343], [9.595, 7.786, 21.935], [5.72, 6.003, 19.624], [1.458, 5.907, 17.791], [7.018, 9.576, 18.703], [4.342, 7.788, 21.925], [7.903, 6.75, 16.064], [9.379, 1.092, 16.475], [4.031, 7.884, 16.181], [2.92, 5.933, 16.294], [1.788, 1.934, 14.722], [9.599, 9.677, 11.999], [5.387, 9.722, 9.755], [6.797, 5.433, 14.896], [0.113, 3.189, 15.322], [10.258, 8.109, 14.668], [0.472, 2.492, 20.014], [0.104, 0.557, 14.821], [0.358, 9.578, 13.449], [7.098, 2.538, 18.453], [5.918, 0.741, 18.253], [8.447, 0.696, 18.412], [7.977, 9.923, 9.884], [8.767, 9.59, 16.39], [2.525, 9.112, 16.401], [9.46, 7.841, 16.33], [7.921, 2.328, 16.565], [5.659, 8.095, 18.018], [3.242, 6.862, 12.45], [7.301, 2.731, 12.445], [4.59, 2.482, 11.962]]}, "structure_after_r2SCAN": {"cell_angstrom": [10.5, 10.5, 29.0], "elements": "O O O O Si Si O Si Si Si Si O O Si O O O O Si O O O Si O O O Si Si O Si Si Si Si O O O O Si O O O Si O Si O O O O Si O O O O O O Si Si O Si O O O O O Si O O O O Si O O Hf O O O O O O O O O O O O O O Hf O Hf O Hf O O Hf O O O O O Hf Hf O Hf O O O O O Hf O Hf Hf Hf O Hf O Hf O Hf O O O O O O Hf Hf Hf O Hf O O O Hf Hf Hf O O O O Hf Hf O O Zr Zr O Zr O O Ta O O O O Zr Zr O O O O O Ta O O Zr O O", "tags": "1110011010111111010010010010010001010111011110111000001101001110101001011121111211222112221122121211212122222221122212121212111222121121211211121111111111111111111111111", "positions_angstrom": [[2.239, 3.343, 10.568], [8.961, 6.407, 11.788], [3.917, 7.191, 14.042], [1.158, 9.436, 7.137], [10.282, 9.322, 7.943], [7.37, 6.827, 11.762], [1.718, 0.516, 12.756], [3.871, 9.848, 6.451], [3.25, 3.406, 11.903], [7.702, 5.45, 6.402], [4.1, 0.083, 9.299], [10.291, 5.806, 16.102], [0.968, 5.585, 11.097], [6.651, 9.724, 10.71], [4.184, 9.943, 12.852], [9.639, 3.788, 11.935], [6.388, 6.367, 6.203], [3.712, 4.93, 12.059], [8.786, 3.986, 8.795], [4.925, 8.612, 6.281], [10.344, 4.254, 9.23], [4.45, 1.598, 8.772], [5.206, 7.167, 6.964], [9.318, 1.45, 10.879], [5.641, 7.363, 8.529], [8.546, 9.056, 5.363], [9.975, 4.654, 14.961], [4.771, 2.083, 7.259], [7.656, 3.997, 5.668], [1.348, 4.505, 9.831], [1.164, 9.407, 5.525], [3.706, 4.853, 7.859], [9.131, 0.048, 5.766], [4.761, 4.984, 9.101], [3.899, 6.18, 6.924], [7.91, 3.507, 10.04], [9.299, 10.493, 7.396], [8.514, 2.785, 11.354], [6.466, 0.513, 11.624], [8.354, 4.584, 14.65], [9.624, 7.906, 7.482], [9.372, 10.358, 10.516], [4.284, 7.18, 10.746], [5.953, 1.766, 12.496], [1.987, 8.617, 12.22], [0.422, 7.996, 5.117], [3.041, 0.052, 10.518], [6.658, 6.006, 10.58], [5.305, 6.375, 9.771], [3.931, 3.467, 7.027], [6.352, 2.299, 7.127], [4.395, 0.877, 6.216], [0.125, 0.099, 5.059], [2.744, 9.601, 5.266], [5.336, 4.125, 14.64], [2.808, 10.066, 12.032], [9.46, 7.758, 5.847], [5.753, 1.183, 13.987], [7.792, 2.586, 6.473], [8.871, 6.288, 5.626], [5.102, 9.378, 15.304], [6.69, 6.39, 13.179], [6.968, 8.381, 11.571], [8.246, 1.367, 5.484], [4.61, 0.063, 14.35], [8.867, 2.793, 7.684], [2.337, 3.128, 13.2], [2.251, 5.004, 8.558], [7.91, 5.144, 8.008], [10.142, 5.312, 12.095], [3.472, 9.816, 8.039], [10.494, 9.719, 9.509], [1.727, 2.601, 18.265], [3.167, 6.061, 20.128], [1.333, 9.562, 23.673], [0.243, 7.924, 17.488], [0.289, 6.154, 19.415], [0.17, 5.36, 13.619], [2.867, 7.638, 18.081], [6.576, 6.064, 23.676], [3.007, 9.472, 19.897], [2.481, 2.934, 16.207], [1.648, 7.812, 21.856], [9.391, 9.567, 23.624], [9.387, 6.071, 23.631], [5.529, 2.56, 19.844], [0.339, 4.132, 17.922], [5.428, 0.814, 23.245], [4.178, 4.322, 21.663], [8.02, 6.068, 22.154], [5.536, 9.563, 19.923], [4.273, 7.731, 19.571], [4.178, 0.814, 21.658], [6.903, 4.316, 21.86], [6.922, 6.246, 17.977], [6.902, 0.816, 21.86], [2.845, 4.475, 18.149], [4.134, 6.074, 23.621], [8.3, 6.138, 20.002], [5.528, 5.967, 16.322], [5.432, 4.316, 23.248], [4.378, 0.837, 19.548], [6.902, 7.816, 21.863], [4.319, 4.302, 19.575], [1.651, 0.814, 21.856], [9.43, 0.816, 21.67], [9.39, 2.566, 23.625], [6.577, 9.566, 23.676], [1.648, 4.318, 21.85], [2.766, 9.564, 22.14], [4.135, 9.567, 23.613], [9.703, 0.836, 19.58], [1.858, 9.514, 18.066], [0.185, 0.814, 23.251], [9.429, 4.318, 21.671], [5.427, 7.815, 23.249], [0.319, 1.066, 17.58], [0.186, 4.315, 23.252], [8.215, 7.866, 18.084], [0.183, 7.813, 23.254], [0.294, 9.58, 19.465], [1.332, 6.061, 23.674], [8.264, 9.542, 20.042], [1.332, 2.568, 23.667], [5.247, 3.738, 17.66], [2.997, 2.592, 19.948], [3.971, 4.313, 16.207], [2.768, 6.066, 22.143], [8.018, 9.566, 22.152], [4.135, 2.567, 23.612], [9.519, 4.357, 19.49], [6.576, 2.566, 23.672], [3.337, 0.857, 14.896], [2.859, 0.791, 18.136], [8.02, 2.566, 22.151], [9.634, 7.81, 19.592], [2.767, 2.567, 22.138], [8.278, 2.606, 19.902], [7.945, 4.495, 18.081], [9.43, 7.813, 21.67], [5.55, 5.981, 19.378], [1.336, 5.92, 17.595], [6.858, 9.612, 18.47], [4.177, 7.814, 21.66], [7.767, 6.765, 15.895], [9.234, 1.145, 16.219], [3.923, 7.87, 16.021], [2.766, 5.94, 16.07], [1.705, 1.91, 14.572], [9.557, 9.632, 11.948], [5.39, 9.729, 9.734], [6.679, 5.416, 14.766], [-0.062, 3.124, 15.198], [10.204, 8.016, 14.495], [0.311, 2.507, 19.786], [0.037, 0.547, 14.652], [0.341, 9.528, 13.376], [6.921, 2.534, 18.2], [5.749, 0.75, 18.002], [8.294, 0.712, 18.137], [7.976, 9.947, 9.819], [8.675, 9.612, 16.087], [2.383, 9.092, 16.124], [9.33, 7.86, 16.133], [7.74, 2.345, 16.313], [5.554, 8.086, 17.828], [3.188, 6.793, 12.344], [7.288, 2.712, 12.416], [4.58, 2.427, 11.875]]}, "run_times": ["melt and quench of 2 cells with the learned potential PET-MAD, 64 runs (169 atoms): 3,575 to 5,745 s each on 4 vCPUs (AMD EPYC).", "r²SCAN relaxation, 128 runs (169 atoms): 101 to 1,097 s each on 16 vCPUs (AMD EPYC, Intel Xeon).", "HSE06 single point, 4 runs (169 atoms): 649 to 826 s each on 16 vCPUs (AMD EPYC, Intel Xeon)."]}